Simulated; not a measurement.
{"material": "amorphous Si₃₉Hf₃₆Al₂₅ oxide", "nominal_atomic_percent": {"Al": 8.7, "Hf": 12.52, "O": 65.22, "Si": 13.57}, "how_its_cells_were_made": "The learned potential PET-MAD-S 1.6 cooled 6 melts of about 101 atoms (starting temperature 4000 to 4500 K) at 88 to 98 K/ps, with its pressure corrected to DFT's, to 45% of their starting temperature, and then to 300 K in a few ps. VASP, in r²SCAN+rVV10 without spin, then relaxed each glass's atoms and volume at 0 K. Springs kept the hot anions from pairing. So fast a quench leaves more disorder than a real glass has, and the composition may really crystallise or unmix.", "cell": "Number 1 of 6. One cell's values scatter about the glass's.", "atoms_in_the_cell": {"Al": 8, "Hf": 13, "O": 66, "Si": 14}, "structure": {"method": "A learned potential's quench, last relaxed in r²SCAN+rVV10 by our DFT code.", "cubic_cell_side_angstrom": 11.087, "positions_angstrom": {"Al": [[8.04, 6.88, 7.94], [3.54, 6.52, 9.16], [9.15, 3.08, 3.7], [6.76, 10.43, 10.82], [6.37, 7.29, 10.14], [4.6, 11.03, 1.82], [3.82, 11.06, 7.84], [2.18, 3.35, 9.95]], "Hf": [[1.44, 1.11, 0.73], [2.32, 4.23, 4.51], [0.9, 0.22, 8.53], [3.95, 3.11, 2.06], [9.95, 4.27, 0.06], [10.43, 0.46, 3.63], [9.37, 9.66, 6.39], [0.36, 7.48, 7.93], [3.47, 9.43, 10.81], [1.44, 6.39, 0.45], [5.22, 6.22, 3.88], [3.89, 7.81, 6.49], [9.28, 1.86, 6.48]], "O": [[2.87, 10.79, 1.26], [2.92, 9.24, 5.6], [9.41, 8.62, 4.77], [0.3, 10.85, 10.85], [1.18, 8.39, 3.95], [9.03, 0.22, 5.22], [6.85, 10.1, 9.16], [9.46, 7.82, 7.51], [10.13, 7.18, 2.73], [2.74, 5.58, 10.38], [0.77, 5.68, 3.93], [2.97, 6.55, 4.8], [4.06, 4.6, 3.52], [6.25, 2.93, 9.61], [4.78, 9.52, 7.46], [2.61, 2.84, 0.54], [5.1, 1.08, 8.07], [7.81, 3.44, 0.48], [4.23, 5.81, 7.68], [5.56, 7.09, 2.17], [1.47, 1.69, 9.73], [0.29, 9.27, 9.03], [0.82, 10.83, 4.71], [6.88, 5.37, 4.3], [10.39, 2.3, 4.66], [2.26, 0.4, 7.18], [2.4, 6.81, 2.18], [5.06, 10.67, 0.1], [0.57, 4.07, 9.7], [3.42, 3.57, 8.8], [7.6, 1.92, 7.52], [7.42, 9.55, 6.69], [10.23, 0.23, 7.5], [9.66, 4.45, 2.76], [0.47, 8.89, 6.44], [0.49, 4.9, 1.08], [9.87, 8.66, 0.15], [0.39, 1.33, 2.25], [7.7, 0.62, 0.4], [1.56, 8.54, 0.12], [5.39, 7.48, 5.36], [2.45, 7.53, 8.14], [4.84, 1.48, 2.46], [4.5, 7.74, 10.12], [7.73, 5.56, 6.89], [3.06, 3.89, 6.23], [8.26, 3.46, 5.22], [10.6, 3.0, 7.46], [9.08, 6.02, 0.61], [9.42, 5.79, 4.93], [2.93, 10.39, 9.3], [6.39, 7.68, 8.24], [9.93, 2.25, 0.26], [10.97, 6.82, 10.0], [0.25, 5.55, 7.51], [5.27, 3.9, 0.85], [2.34, 2.78, 3.34], [9.36, 4.67, 9.2], [5.43, 9.67, 2.49], [6.35, 5.54, 10.28], [7.77, 8.36, 2.75], [6.72, 8.64, 0.36], [5.51, 3.52, 7.16], [8.21, 7.29, 9.69], [9.92, 9.92, 2.57], [8.64, 1.85, 2.56]], "Si": [[10.71, 4.31, 8.36], [9.47, 7.17, 10.69], [0.17, 9.28, 10.66], [8.48, 1.92, 0.92], [6.38, 8.47, 1.99], [9.32, 8.57, 3.17], [10.19, 5.77, 3.51], [6.38, 9.31, 7.86], [6.4, 4.01, 10.8], [8.02, 5.07, 5.42], [1.84, 6.98, 3.67], [1.38, 9.43, 5.2], [4.06, 4.16, 7.47], [6.14, 2.32, 8.09]]}}, "density": {"method": "The volume that VASP's r²SCAN+rVV10 gave after the learned potential's quench.", "known_error": "It was 4% from the measured density (root mean square) in 45 oxide glasses and dense films.", "g_per_cm3": 4.86}, "thermal_conductivity": {"method": "Calculated by the harmonic theory of Allen and Feldman, in r²SCAN+rVV10 without spin, by our plane-wave PAW DFT code. That relaxed the cell's atoms again at its volume, to 0.003 eV/Å, and found its force constants by perturbation theory, at 500 eV and Γ. They were interpolated to 4×4×4 wavevectors, with the long-ranged forces of the Born charges. A mode's diffusivity sums its couplings to the others by the heat flux, and we gave that sum's delta function a Gaussian's standard deviation of 1.3 meV, which is four spacings of the lower half of the modes. The modes have Bose–Einstein statistics, and the structure is frozen at every temperature. Anharmonicity, the long free paths of sound waves, any electrons' heat and a film's interfaces are left out.", "known_error": "It usually reads low, and it failed its check on films. For about 55 bulk oxide glasses at room temperature, it gave a median 0.8 of the measured value, and 0.65 to 1.1 for eight in ten. About a quarter of those were measured as diffusivities, which we multiplied by our own heat capacities. For 19 oxide and nitride films the median was 0.8 too, but that range was 0.5 to 1.6, and it predicted the changes between one laboratory's films no better than assuming none. In–Zn and In–Ga–Zn oxides read 0.45 to 0.75, and no oxide of Hf or Zr could be checked. Other temperatures are nearly unchecked, and the cold values can be much lower still, as Si₃N₄'s was at 100 K.", "at_300_k_w_per_m_k": 0.617, "along_x_y_and_z_at_300_k_w_per_m_k": [0.608, 0.659, 0.584], "by_temperature_w_per_m_k": {"100 K": 0.312, "150 K": 0.425, "200 K": 0.508, "250 K": 0.57, "300 K": 0.617, "400 K": 0.682, "500 K": 0.722, "600 K": 0.747}}, "dielectric_response": {"method": "Perturbation theory in r²SCAN+rVV10 by our DFT code, on a shifted 2×2×2 mesh, with the ions' part from the harmonic modes at Γ. One soft mode can dominate that part in a cell.", "known_error": "These weren't themselves checked against measurements. In 356 oxide cells both constants were a median 2% above those of a method in VASP, whose static constant erred by about 25% against measured oxides. That one was 1.6 to 1.8 times too high for five of nine films with much La or Zr, and only 0.4 to 0.6 of the four highest measured constants, those of Nb₂O₅, SrTa₂O₆, LaLuO₃ and a bismuth borate.", "electronic_dielectric_constant": 2.93, "static_dielectric_constant": 8.42, "mean_born_charges_e": {"Al": 2.86, "Hf": 4.37, "O": -1.93, "Si": 3.4}}, "run_times": ["r²SCAN+rVV10 relaxation, perturbation theory with a field and Allen–Feldman sums in our DFT code (101 atoms): 537 s on 16 vCPUs (AMD EPYC)."]}